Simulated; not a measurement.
{"formula": "Zr2N2S", "space_group": "P6_3/mmc", "property": "large polarons", "method": {"name": "r²SCAN, by Fröhlich's model and Feynman's solution of it, from the band masses, the Born charges and the vibrations at Γ", "program": "dft", "known_error": "In our tests on six simple semiconductors and halides, the electrons' coupling lay within 20% of the value that follows from measurements in five (listed by Devreese, arXiv:cond-mat/0004497) and was half of it in CuCl (whose measured phonon we took from memory), and holes, edges of d or f bands and compounds of Pb, Bi or Po weren't tested."}, "notes": ["Masses are in electron masses, at the polar phonons' energy from each band edge, and α is the Fröhlich coupling. The model leaves out short-range forces, which can trap a carrier whatever its α."], "caution": "Some of these results are doubtful; see the notes after them.", "structure": {"cell": {"a": 3.617, "c": 12.87}, "sites": [["Zr", "4f", "1/3", "2/3", 0.1021], ["N", "4f", "1/3", "2/3", 0.5677], ["S", "2b", 0, 0, 0.25]], "relaxed_in": "r²SCAN", "starting_structure": "a measured one from the Crystallography Open Database"}, "values": {"electron_frohlich_coupling": 0.683, "electron_polaron_binding_meV": 47, "electron_polaron_mass_m_e": 0.49, "hole_frohlich_coupling": 0.708, "hole_polaron_binding_meV": 49, "hole_polaron_mass_m_e": 0.56, "mean_longitudinal_polar_phonon_meV": 68}, "ground_state": {"method": "r²SCAN", "program": "dft", "energy_above_hull_meV_per_atom": 0, "magnetic_order": "none"}, "notes_on_the_results": {"notes": ["ε∞ is 8.59 and ε₀ is 21.7, and 1/ε∞ − 1/ε₀, as a mean over directions, is 0.0703. The longitudinal polar modes that screen most lie between 35 and 86 meV.", "Electrons, at K: the conductivity mass is 0.43, and α uses ⟨√m⟩² = 0.45. Summed over the polar modes, α is 0.68, and with a mean phonon of 68 meV the length √(ħ/2mω) is 11.1 Å. The polaron is bound by 46.8 meV, and its mass is 0.49.", "Holes, at Γ: the conductivity mass is 0.49, and α uses ⟨√m⟩² = 0.50. Summed over the polar modes, α is 0.71, and with a mean phonon of 69 meV the length √(ħ/2mω) is 10.6 Å. The polaron is bound by 49.1 meV, and its mass is 0.56.", "With so narrow a calculated gap, ε∞ and a light band's mass can be far off, and the polarons' values with them.", "The remaining notes are on the crystal's structure and ground state.", "At its size, the gap in r²SCAN is typically 20 to 40% too narrow, by our tests, and can be under half the real one."]}, "run_times": {"this_property": ["r²SCAN DFPT Γ-point phonons, permittivity and Born charges with their ground state (10 atoms, 192 k-points, 256-point k-mesh for the field's response in a reduced basis): 70 s on 16 vCPUs (AMD EPYC).", "r²SCAN single point with band energies, 3 runs (10 atoms, 98 k-points): from 2 s (bands at 1 k-point) to 4 s (bands at 42 k-points) on 4 vCPUs (AMD EPYC), summing to 10 s.", "Together these used 19 vCPU-minutes."]}}